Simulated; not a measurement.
{"formula": "Dy2Rh3Si5", "space_group": "Ibam", "property": "Bader charges", "method": {"name": "r²SCAN, with Bader's analysis of the density", "program": "our DFT code", "known_error": "In our tests on ten compounds of lanthanides with 4f in the core, our DFT code's charge on the lanthanide was 0.03 to 0.08 e higher than VASP's, and no other element's differed by more."}, "notes": ["Sites are numbered by element in the order of the structure's list, and are given only where an element's atoms differ by 0.05 e or more.", "A Bader charge is not an oxidation state: in a salt it's usually smaller, and in an alloy it also counts how the atoms share the space.", "Our own script averages the atoms' charges, and gives any maximum of the density on a bond between two like atoms of a non-metal or metalloid to those atoms.", "Electrons between the atoms, as in an electride, count as an atom's unless the density has a maximum there.", "The remaining notes are on the crystal's structure and ground state.", "Dy is calculated as trivalent, with its 4f electrons held in the core, so their moment and levels are left out. Its PAW file is pslibrary's, regenerated with an added f projector that was set by agreement with VASP."], "values": {"mean_charges_e": {"Dy": 1.65, "Rh": -1.36, "Si": 0.16}, "charges_of_unlike_sites_e": {"Rh1": -1.0, "Rh2": -1.53, "Si1": 0.38, "Si2": 0.13, "Si3": 0.07}, "mean_basin_volumes_Å3": {"Dy": 15.6, "Rh": 19.7, "Si": 14.4}}, "structure": {"cell": {"a": 9.838, "b": 11.57, "c": 5.703}, "sites": [["Dy", "8j", 0.2309, 0.3683, 0], ["Rh", "4a", 0, 0, 0.25], ["Rh", "8j", 0.1096, 0.64, 0], ["Si", "4b", 0.5, 0, 0.25], ["Si", "8g", 0, 0.2219, 0.25], ["Si", "8j", 0.1571, 0.1054, 0]], "relaxed_in": "r²SCAN", "starting_structure": "a calculated one from the Materials Project"}, "ground_state": {"method": "r²SCAN", "program": "our DFT code", "energy_above_hull_meV_per_atom": 0, "magnetic_order_without_4f_moments": "none"}, "run_times": {"this_property": ["Our DFT code, r²SCAN single point with Bader charges (20 atoms, 288 k-points): 29 s on 16 vCPUs (AMD EPYC)."]}}